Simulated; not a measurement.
{"material": "amorphous Ti₂Y₂O₇ on Si", "family": "amorphous insulators on silicon, germanium and other cubic channels", "design": {"channel": "Si", "host": "Ti", "guest": "Y", "share": 0.5, "nitrogen": 0}, "what": "one periodic stack of amorphous Ti₂Y₂O₇ and Si(001), with two interfaces", "formula": "Ti20Y20O86Si88", "method": "A stack is periodic, with two abrupt interfaces on Si(001), and has no native oxide, interlayer, hydrogen or fixed charge. The insulator has just enough extra anions to take the electrons of the faces' cut bonds. The insulator was melted and quenched between the faces by the learned potential PET-MAD, with every mass set to 25 u, under restraints that keep the channel whole, its back bonds free of anions, the anions apart and the film unpolarised. Then r²SCAN relaxed it for up to about eight steps at one k-point, with the channel's inner planes held, and lined up the two sides by the potentials at their atoms. The insulator's edges are medians over 6 cells of the glass alone, which PET-MAD quenched and r²SCAN relaxed. They are from PBE0 with 1/ε∞ of exact exchange, in one snapshot of PET-MAD's zero-point and 300 K vibrations. The channel's edges are HSE06's at r²SCAN's lattice, with the valence edge raised as spin–orbit coupling raises r²SCAN's. The code is our DFT code, but for the channel's lattice and spin–orbit shift and the glass's ε∞, which are VASP's.", "check_against_measurements": {"summary": "This method failed its check, against internal photoemission from one group on 12 channels and photoemission from seven groups on silicon. Between channels, a change in the insulator's conduction edge over the channel's valence edge was 0.68 eV off (root mean square), where 0.5 was allowed and predicting no change gives 0.70. A change of insulator was 0.69 eV off for electrons, against 0.64, and 0.87 for holes, against 0.92. Without silica, both were about twice as far off as predicting no change. Against internal photoemission, the conduction edges of insulators other than silica lay 0.5 eV too low on silicon, on average, and 0.5 eV too high on germanium. Barriers for holes were 0.7 eV too high on average, and Al₂O₃'s and HfO₂'s on silicon 0.9 to 2.3 eV too high. Nine of the alloy channels weren't compared, SiGe among them. The channel's gap, which the barrier for electrons subtracts, is unchecked, as are the density, the permittivity and the bonds.", "properties": {}}, "caveats": ["The potential feels no long-range field, and it sets where the ions near the interface end up, and so the interface's dipole. Melting eight pairs again in r²SCAN moved their mean barriers by up to 0.7 eV, and the standard errors leave that out.", "A stack has a gap if r²SCAN gives it over 0.3 eV at its one k-point. The others are averaged in, and the mean is unsound if they are the majority.", "By our own rule, a cell is partly crystallised if its cations' strongest Bragg peak is over half a perfect crystal's. Glassy ones have 0.15 to 0.4 of it, and some lie between.", "The hybrid's gaps of these glasses can miss those of real films by about 2 eV either way. Silica's is 9.9 eV against a measured 8.9 (Afanas'ev and Stesmans, 2000)."], "against_photoemission": "This very pair wasn't compared. In the check's TiO₂ on Si, the barrier for holes is 1.13 eV above one group's measured value. In the check's Y₂O₃ on Si, the insulator's conduction edge over the channel's valence edge is 0.13 eV below the median of 2 series of measurements (whose values span 0.4 eV), and the barrier for holes is 0.14 eV below the median of 2 series of measurements (whose values span 0.8 eV). This design may miss by another amount.", "this_stack": {"electron_barrier_ev": 0.289, "hole_barrier_ev": 3.815, "r2scan_gap_at_one_k_point_ev": 0.59}, "mean_of_all_stacks": {"electron_barrier_ev": 0.731, "hole_barrier_ev": 3.373, "percent_with_a_gap": 100.0}, "partly_crystallised": false, "strongest_bragg_peak_of_the_cations": 0.318, "mean_atom_of_the_channel_faces": {"bonds_to_insulator_anions": 2.0, "bonds_to_insulator_cations": 0.0, "bonds_along_the_face": 0.0, "share_with_under_four_bonds": 0.0}, "largest_force_left_ev_angstrom": 0.318, "quench_ps": 13.8, "structure_from_learned_potential": {"lattice_angstrom": [[10.88, 0.0, 0.0], [0.0, 10.88, 0.0], [0.0, 0.0, 30.167]], "sites_fractional": [["Si", 0.9844, 0.97, 0.4568], ["Si", 0.2664, 0.2647, 0.4478], ["Si", 0.9893, 0.4884, 0.4513], ["Si", 0.2855, 0.7832, 0.4499], ["Si", 0.5003, 0.9931, 0.4475], ["Si", 0.7775, 0.2845, 0.4555], ["Si", 0.4741, 0.4736, 0.4545], ["Si", 0.7691, 0.7688, 0.449], ["Si", 0.1267, 0.3785, 0.4051], ["Si", 0.3843, 0.132, 0.4042], ["Si", 0.1287, 0.8774, 0.4077], ["Si", 0.3784, 0.6242, 0.4083], ["Si", 0.6287, 0.38, 0.4089], ["Si", 0.8817, 0.1282, 0.4129], ["Si", 0.6342, 0.8784, 0.4033], ["Si", 0.8775, 0.6251, 0.4056], ["Si", 0.0015, 0.2485, 0.3624], ["Si", 0.252, 0.0043, 0.3615], ["Si", 0.0042, 0.7507, 0.3615], ["Si", 0.251, 0.5047, 0.3611], ["Si", 0.5083, 0.2555, 0.3605], ["Si", 0.7574, 0.009, 0.3618], ["Si", 0.5033, 0.7495, 0.3614], ["Si", 0.7494, 0.5033, 0.3612], ["Si", 0.125, 0.125, 0.3156], ["Si", 0.375, 0.375, 0.3156], ["Si", 0.125, 0.625, 0.3156], ["Si", 0.375, 0.875, 0.3156], ["Si", 0.625, 0.125, 0.3156], ["Si", 0.875, 0.375, 0.3156], ["Si", 0.625, 0.625, 0.3156], ["Si", 0.875, 0.875, 0.3156], ["Si", 0.0, 0.0, 0.2705], ["Si", 0.25, 0.25, 0.2705], ["Si", 0.0, 0.5, 0.2705], ["Si", 0.25, 0.75, 0.2705], ["Si", 0.5, 0.0, 0.2705], ["Si", 0.75, 0.25, 0.2705], ["Si", 0.5, 0.5, 0.2705], ["Si", 0.75, 0.75, 0.2705], ["Si", 0.125, 0.375, 0.2254], ["Si", 0.375, 0.125, 0.2254], ["Si", 0.125, 0.875, 0.2254], ["Si", 0.375, 0.625, 0.2254], ["Si", 0.625, 0.375, 0.2254], ["Si", 0.875, 0.125, 0.2254], ["Si", 0.625, 0.875, 0.2254], ["Si", 0.875, 0.625, 0.2254], ["Si", 0.0, 0.25, 0.1803], ["Si", 0.25, 0.0, 0.1803], ["Si", 0.0, 0.75, 0.1803], ["Si", 0.25, 0.5, 0.1803], ["Si", 0.5, 0.25, 0.1803], ["Si", 0.75, 0.0, 0.1803], ["Si", 0.5, 0.75, 0.1803], ["Si", 0.75, 0.5, 0.1803], ["Si", 0.125, 0.125, 0.1352], ["Si", 0.375, 0.375, 0.1352], ["Si", 0.125, 0.625, 0.1352], ["Si", 0.375, 0.875, 0.1352], ["Si", 0.625, 0.125, 0.1352], ["Si", 0.875, 0.375, 0.1352], ["Si", 0.625, 0.625, 0.1352], ["Si", 0.875, 0.875, 0.1352], ["Si", 0.9973, 0.0021, 0.0906], ["Si", 0.2463, 0.2517, 0.0887], ["Si", 0.9956, 0.5041, 0.0873], ["Si", 0.2453, 0.7525, 0.0875], ["Si", 0.4961, 0.0033, 0.0877], ["Si", 0.7451, 0.2538, 0.0895], ["Si", 0.4917, 0.5059, 0.0912], ["Si", 0.7493, 0.7518, 0.0883], ["Si", 0.1154, 0.3724, 0.0427], ["Si", 0.3678, 0.1272, 0.0408], ["Si", 0.1154, 0.8785, 0.0426], ["Si", 0.3678, 0.623, 0.0423], ["Si", 0.6155, 0.3842, 0.0468], ["Si", 0.8705, 0.1258, 0.0463], ["Si", 0.6247, 0.8803, 0.043], ["Si", 0.8681, 0.6253, 0.0392], ["Si", 1.0, 0.2325, 0.9968], ["Si", 0.2113, 0.0276, 0.9964], ["Si", 0.9679, 0.7795, 0.9951], ["Si", 0.2567, 0.4756, 0.9967], ["Si", 0.4755, 0.2812, 0.0001], ["Si", 0.7655, 0.9941, 0.9965], ["Si", 0.5157, 0.7338, 0.0006], ["Si", 0.7131, 0.5194, 0.9962], ["Y", 0.6509, 0.6178, 0.5492], ["O", 0.869, 0.0527, 0.7723], ["O", 0.0206, 0.7472, 0.9457], ["O", 0.3777, 0.0686, 0.8807], ["Y", 0.1372, 0.6607, 0.5434], ["O", 0.5239, 0.9985, 0.5938], ["O", 0.5692, 0.439, 0.8053], ["O", 0.3594, 0.2371, 0.8248], ["O", 0.9221, 0.262, 0.7012], ["O", 0.4271, 0.5296, 0.7229], ["O", 0.583, 0.2299, 0.8651], ["Ti", 0.3729, 0.6848, 0.6129], ["O", 0.0331, 0.2876, 0.794], ["O", 0.8828, 0.5305, 0.7918], ["Y", 0.7417, 0.2589, 0.9265], ["O", 0.9329, 0.2701, 0.9519], ["Ti", 0.6006, 0.3259, 0.6308], ["O", 0.0608, 0.5604, 0.4894], ["Ti", 0.1445, 0.3986, 0.6082], ["O", 0.2616, 0.7617, 0.5021], ["O", 0.3914, 0.8909, 0.4593], ["O", 0.2867, 0.8897, 0.7251], ["O", 0.2502, 0.6648, 0.7701], ["Ti", 0.9161, 0.2056, 0.7573], ["O", 0.5001, 0.7452, 0.5754], ["Ti", 0.4947, 0.0948, 0.8319], ["O", 0.0683, 0.0243, 0.7045], ["O", 0.3137, 0.5657, 0.5779], ["O", 0.7698, 0.9411, 0.5745], ["O", 0.4311, 0.7427, 0.8485], ["Y", 0.9121, 0.1443, 0.6415], ["O", 0.4868, 0.7447, 0.7581], ["Ti", 0.0203, 0.8297, 0.8916], ["O", 0.6692, 0.4159, 0.6771], ["Y", 0.3636, 0.8694, 0.9045], ["Y", 0.4063, 0.3987, 0.553], ["O", 0.0079, 0.3043, 0.6028], ["O", 0.6038, 0.9675, 0.847], ["O", 0.4622, 0.4564, 0.6389], ["Ti", 0.0822, 0.6027, 0.6734], ["O", 0.8712, 0.8719, 0.4654], ["O", 0.0251, 0.7851, 0.6697], ["O", 0.5414, 0.0243, 0.4983], ["Ti", 0.6682, 0.7762, 0.7384], ["O", 0.1879, 0.2785, 0.8967], ["O", 0.737, 0.2255, 0.6143], ["Y", 0.402, 0.2796, 0.8991], ["O", 0.838, 0.7985, 0.7402], ["O", 0.7382, 0.4428, 0.9525], ["O", 0.3624, 0.3729, 0.9789], ["Ti", 0.6531, 0.3056, 0.8135], ["O", 0.6078, 0.9071, 0.7056], ["Ti", 0.9269, 0.4039, 0.8249], ["O", 0.729, 0.0706, 0.9536], ["O", 0.2538, 0.6932, 0.6695], ["Y", 0.3908, 0.5304, 0.8022], ["O", 0.8015, 0.3333, 0.8564], ["Y", 0.8364, 0.4783, 0.7184], ["Y", 0.8174, 0.9277, 0.8255], ["Ti", 0.1618, 0.9812, 0.7552], ["O", 0.6171, 0.6315, 0.9845], ["O", 0.7413, 0.7048, 0.6106], ["O", 0.0781, 0.5662, 0.604], ["O", 0.2383, 0.9805, 0.9463], ["Y", 0.1198, 0.162, 0.5484], ["O", 0.2866, 0.1699, 0.7362], ["Y", 0.6423, 0.8691, 0.6312], ["O", 0.4957, 0.7055, 0.6612], ["O", 0.452, 0.7949, 0.9584], ["O", 0.3238, 0.4684, 0.8702], ["O", 0.8637, 0.8841, 0.9836], ["Ti", 0.9387, 0.8923, 0.7058], ["O", 0.0437, 0.0108, 0.6047], ["Ti", 0.1739, 0.4453, 0.8943], ["O", 0.8981, 0.1357, 0.5547], ["Y", 0.1521, 0.0775, 0.8825], ["O", 0.6784, 0.7933, 0.7999], ["O", 0.9335, 0.7661, 0.8453], ["O", 0.0601, 0.859, 0.7659], ["O", 0.1722, 0.4529, 0.6687], ["O", 0.4929, 0.2175, 0.6687], ["O", 0.1577, 0.0788, 0.8059], ["Ti", 0.3372, 0.7233, 0.7253], ["O", 0.853, 0.5462, 0.5587], ["Ti", 0.8959, 0.6469, 0.603], ["O", 0.1103, 0.1346, 0.9834], ["O", 0.6405, 0.4267, 0.5797], ["Ti", 0.5467, 0.5509, 0.6826], ["O", 0.5131, 0.5164, 0.5042], ["O", 0.8881, 0.3845, 0.4729], ["O", 0.7953, 0.3155, 0.7725], ["Ti", 0.9331, 0.951, 0.5615], ["O", 0.5374, 0.2464, 0.9529], ["O", 0.2694, 0.2644, 0.6266], ["Y", 0.8295, 0.3453, 0.5589], ["O", 0.0309, 0.5757, 0.7279], ["O", 0.6831, 0.6219, 0.7153], ["Ti", 0.3873, 0.1331, 0.6151], ["Ti", 0.5141, 0.8372, 0.8125], ["O", 0.9108, 0.5615, 0.6572], ["O", 0.2021, 0.3618, 0.5525], ["Y", 0.187, 0.9088, 0.6478], ["Y", 0.3975, 0.9049, 0.5421], ["O", 0.4264, 0.9777, 0.7916], ["O", 0.9623, 0.9853, 0.8815], ["O", 0.701, 0.7106, 0.4905], ["O", 0.0336, 0.9859, 0.5084], ["O", 0.5735, 0.1746, 0.7817], ["Y", 0.4616, 0.057, 0.7208], ["O", 0.8359, 0.9659, 0.6673], ["O", 0.1936, 0.1851, 0.4835], ["O", 0.0566, 0.4964, 0.8523], ["O", 0.269, 0.8056, 0.5917], ["O", 0.7158, 0.2531, 0.5035], ["Y", 0.3305, 0.3516, 0.6937], ["Y", 0.6591, 0.1028, 0.5522], ["O", 0.1897, 0.5146, 0.9499], ["O", 0.3702, 0.3641, 0.4707], ["O", 0.1749, 0.8576, 0.8731], ["O", 0.9761, 0.7791, 0.5693], ["O", 0.3542, 0.0192, 0.6585], ["Y", 0.0424, 0.6656, 0.7929], ["Ti", 0.2336, 0.2461, 0.7873], ["O", 0.2903, 0.063, 0.5697], ["O", 0.263, 0.3993, 0.7668], ["O", 0.4988, 0.2353, 0.5803]]}, "structure_after_r2scan": {"lattice_angstrom": [[10.88, 0.0, 0.0], [0.0, 10.88, 0.0], [0.0, 0.0, 30.167]], "sites_fractional": [["Si", 0.9839, 0.9683, 0.4568], ["Si", 0.2678, 0.2629, 0.4474], ["Si", 0.9877, 0.4831, 0.4525], ["Si", 0.2827, 0.7803, 0.4498], ["Si", 0.4966, 0.9898, 0.4477], ["Si", 0.7744, 0.2794, 0.4547], ["Si", 0.4748, 0.4738, 0.4522], ["Si", 0.7678, 0.7704, 0.4504], ["Si", 0.1255, 0.3762, 0.4059], ["Si", 0.384, 0.1298, 0.4043], ["Si", 0.1272, 0.8758, 0.4079], ["Si", 0.3766, 0.6237, 0.4077], ["Si", 0.6287, 0.3782, 0.4081], ["Si", 0.8818, 0.126, 0.413], ["Si", 0.6331, 0.8775, 0.4041], ["Si", 0.8768, 0.6241, 0.408], ["Si", 0.0008, 0.2479, 0.3621], ["Si", 0.2512, 0.0028, 0.3614], ["Si", 0.0022, 0.7488, 0.3618], ["Si", 0.2492, 0.5027, 0.361], ["Si", 0.5071, 0.2538, 0.3601], ["Si", 0.7564, 0.0073, 0.3617], ["Si", 0.5026, 0.7496, 0.3612], ["Si", 0.7506, 0.5037, 0.3613], ["Si", 0.125, 0.125, 0.3156], ["Si", 0.375, 0.375, 0.3156], ["Si", 0.125, 0.625, 0.3156], ["Si", 0.375, 0.875, 0.3156], ["Si", 0.625, 0.125, 0.3156], ["Si", 0.875, 0.375, 0.3156], ["Si", 0.625, 0.625, 0.3156], ["Si", 0.875, 0.875, 0.3156], ["Si", 0.0, 0.0, 0.2705], ["Si", 0.25, 0.25, 0.2705], ["Si", 0.0, 0.5, 0.2705], ["Si", 0.25, 0.75, 0.2705], ["Si", 0.5, 0.0, 0.2705], ["Si", 0.75, 0.25, 0.2705], ["Si", 0.5, 0.5, 0.2705], ["Si", 0.75, 0.75, 0.2705], ["Si", 0.125, 0.375, 0.2254], ["Si", 0.375, 0.125, 0.2254], ["Si", 0.125, 0.875, 0.2254], ["Si", 0.375, 0.625, 0.2254], ["Si", 0.625, 0.375, 0.2254], ["Si", 0.875, 0.125, 0.2254], ["Si", 0.625, 0.875, 0.2254], ["Si", 0.875, 0.625, 0.2254], ["Si", 0.0, 0.25, 0.1803], ["Si", 0.25, 0.0, 0.1803], ["Si", 0.0, 0.75, 0.1803], ["Si", 0.25, 0.5, 0.1803], ["Si", 0.5, 0.25, 0.1803], ["Si", 0.75, 0.0, 0.1803], ["Si", 0.5, 0.75, 0.1803], ["Si", 0.75, 0.5, 0.1803], ["Si", 0.125, 0.125, 0.1352], ["Si", 0.375, 0.375, 0.1352], ["Si", 0.125, 0.625, 0.1352], ["Si", 0.375, 0.875, 0.1352], ["Si", 0.625, 0.125, 0.1352], ["Si", 0.875, 0.375, 0.1352], ["Si", 0.625, 0.625, 0.1352], ["Si", 0.875, 0.875, 0.1352], ["Si", 0.0001, 0.0001, 0.0912], ["Si", 0.2481, 0.2497, 0.089], ["Si", 0.9988, 0.5001, 0.0876], ["Si", 0.2486, 0.7492, 0.0883], ["Si", 0.4989, 0.0001, 0.0884], ["Si", 0.7487, 0.2506, 0.0901], ["Si", 0.4935, 0.5033, 0.0914], ["Si", 0.7516, 0.7492, 0.0889], ["Si", 0.1169, 0.3666, 0.042], ["Si", 0.3721, 0.1251, 0.042], ["Si", 0.1196, 0.8747, 0.0441], ["Si", 0.3693, 0.62, 0.0421], ["Si", 0.6193, 0.3796, 0.0481], ["Si", 0.8741, 0.1227, 0.0466], ["Si", 0.626, 0.8755, 0.0438], ["Si", 0.872, 0.6216, 0.0405], ["Si", 0.0069, 0.2214, 0.9961], ["Si", 0.2203, 0.02, 0.9992], ["Si", 0.9715, 0.777, 0.998], ["Si", 0.2597, 0.4704, 0.9978], ["Si", 0.4799, 0.2785, 0.0016], ["Si", 0.7681, 0.9883, 0.9994], ["Si", 0.5225, 0.7252, 0.002], ["Si", 0.7199, 0.5118, 0.9987], ["Y", 0.6478, 0.6151, 0.5483], ["O", 0.8912, 0.0339, 0.7638], ["O", 0.0267, 0.7417, 0.9489], ["O", 0.3694, 0.0746, 0.8833], ["Y", 0.139, 0.6533, 0.5441], ["O", 0.522, 0.9936, 0.5932], ["O", 0.5755, 0.4192, 0.8076], ["O", 0.3689, 0.2316, 0.8247], ["O", 0.9247, 0.2561, 0.6974], ["O", 0.4387, 0.5152, 0.7253], ["O", 0.5875, 0.2104, 0.866], ["Ti", 0.3722, 0.6762, 0.6139], ["O", 0.0368, 0.2716, 0.7907], ["O", 0.8896, 0.5112, 0.7906], ["Y", 0.7477, 0.2495, 0.9286], ["O", 0.9425, 0.2542, 0.9498], ["Ti", 0.5957, 0.322, 0.6293], ["O", 0.0584, 0.5463, 0.4932], ["Ti", 0.1453, 0.3879, 0.61], ["O", 0.2584, 0.7573, 0.5024], ["O", 0.3881, 0.8879, 0.4606], ["O", 0.2934, 0.8727, 0.7262], ["O", 0.2632, 0.6512, 0.7695], ["Ti", 0.9225, 0.1939, 0.7525], ["O", 0.5018, 0.7438, 0.5782], ["Ti", 0.4856, 0.0845, 0.8344], ["O", 0.0882, 0.0104, 0.71], ["O", 0.3209, 0.5606, 0.5763], ["O", 0.7732, 0.9419, 0.5792], ["O", 0.4315, 0.7205, 0.846], ["Y", 0.9042, 0.1391, 0.6366], ["O", 0.4978, 0.7349, 0.7579], ["Ti", 0.0399, 0.8082, 0.8929], ["O", 0.6737, 0.4102, 0.6754], ["Y", 0.3894, 0.8695, 0.9049], ["Y", 0.4126, 0.3935, 0.5489], ["O", 0.0063, 0.2987, 0.6013], ["O", 0.5556, 0.942, 0.8588], ["O", 0.4618, 0.4491, 0.6411], ["Ti", 0.084, 0.5994, 0.6722], ["O", 0.8697, 0.8732, 0.4682], ["O", 0.0357, 0.7816, 0.6744], ["O", 0.5362, 0.0206, 0.4991], ["Ti", 0.6736, 0.7734, 0.7395], ["O", 0.1964, 0.2703, 0.8998], ["O", 0.7325, 0.2228, 0.6113], ["Y", 0.4095, 0.2771, 0.8999], ["O", 0.8471, 0.7929, 0.7435], ["O", 0.7501, 0.4327, 0.9555], ["O", 0.3671, 0.3698, 0.9803], ["Ti", 0.6581, 0.284, 0.8143], ["O", 0.6156, 0.8983, 0.7045], ["Ti", 0.9306, 0.3828, 0.8232], ["O", 0.7292, 0.0653, 0.9566], ["O", 0.2579, 0.6816, 0.6694], ["Y", 0.4017, 0.522, 0.8044], ["O", 0.8067, 0.3136, 0.8558], ["Y", 0.8405, 0.4695, 0.7173], ["Y", 0.8736, 0.8877, 0.8142], ["Ti", 0.1748, 0.9625, 0.7611], ["O", 0.6233, 0.6223, 0.9861], ["O", 0.7392, 0.6986, 0.6108], ["O", 0.0798, 0.5569, 0.6047], ["O", 0.2583, 0.9707, 0.9502], ["Y", 0.1225, 0.156, 0.5485], ["O", 0.2999, 0.1659, 0.7374], ["Y", 0.6315, 0.8585, 0.6299], ["O", 0.4934, 0.6968, 0.6639], ["O", 0.4649, 0.7839, 0.9581], ["O", 0.3275, 0.4594, 0.871], ["O", 0.8676, 0.8803, 0.9857], ["Ti", 0.9463, 0.8954, 0.7093], ["O", 0.0421, 0.0027, 0.605], ["Ti", 0.1782, 0.4341, 0.8954], ["O", 0.8987, 0.1301, 0.5544], ["Y", 0.1585, 0.0666, 0.8921], ["O", 0.6825, 0.8155, 0.8002], ["O", 0.9647, 0.7295, 0.8463], ["O", 0.0661, 0.8451, 0.7748], ["O", 0.1757, 0.4469, 0.669], ["O", 0.4962, 0.2109, 0.6688], ["O", 0.1693, 0.0692, 0.8085], ["Ti", 0.3491, 0.7115, 0.724], ["O", 0.8473, 0.5396, 0.5586], ["Ti", 0.8928, 0.6409, 0.6021], ["O", 0.1155, 0.1205, 0.9813], ["O", 0.6306, 0.4223, 0.5779], ["Ti", 0.553, 0.5418, 0.6836], ["O", 0.5154, 0.5178, 0.502], ["O", 0.8838, 0.3793, 0.4741], ["O", 0.7997, 0.2951, 0.7716], ["Ti", 0.9347, 0.9454, 0.5612], ["O", 0.5423, 0.2451, 0.9539], ["O", 0.2634, 0.2468, 0.632], ["Y", 0.828, 0.3396, 0.5558], ["O", 0.0343, 0.5626, 0.7266], ["O", 0.6892, 0.616, 0.7168], ["Ti", 0.3858, 0.1258, 0.6173], ["Ti", 0.5118, 0.8281, 0.8137], ["O", 0.911, 0.5625, 0.6573], ["O", 0.2126, 0.35, 0.5567], ["Y", 0.1906, 0.9043, 0.6498], ["Y", 0.394, 0.899, 0.5423], ["O", 0.4235, 0.9679, 0.7911], ["O", 0.9765, 0.9587, 0.8789], ["O", 0.6991, 0.7201, 0.4936], ["O", 0.0367, 0.9836, 0.5084], ["O", 0.5804, 0.1532, 0.7832], ["Y", 0.4714, 0.0514, 0.7218], ["O", 0.8477, 0.9667, 0.6711], ["O", 0.2018, 0.1857, 0.4857], ["O", 0.0623, 0.4719, 0.8509], ["O", 0.2683, 0.7965, 0.5931], ["O", 0.7127, 0.2456, 0.503], ["Y", 0.3323, 0.3453, 0.6956], ["Y", 0.656, 0.0959, 0.5518], ["O", 0.192, 0.5062, 0.9502], ["O", 0.3718, 0.3643, 0.4701], ["O", 0.1946, 0.8474, 0.8786], ["O", 0.9756, 0.772, 0.5701], ["O", 0.364, 0.0062, 0.6603], ["Y", 0.065, 0.6313, 0.793], ["Ti", 0.2404, 0.236, 0.7881], ["O", 0.2865, 0.0528, 0.5731], ["O", 0.2627, 0.3932, 0.7695], ["O", 0.4924, 0.23, 0.5812]]}, "definitions": "The barrier for holes is the channel's valence edge less the insulator's, and that for electrons is the insulator's conduction edge less the channel's. By our own rule, the glass's valence edge passes over one filled level for every 20 anions, which in oxides usually puts it 0.2 to 0.7 eV under the highest, and with nitrogen can put it further. Its conduction edge passes over up to as many empty levels that are spread over fewer than ten atoms.", "run_times": ["r²SCAN and HSE06 on the channel's crystal in our DFT code (8 atoms): 26 s on 16 vCPUs (Intel Xeon).", "melt, quench and vibrations of the glass with PET-MAD, 6 runs (99 atoms): 2,020 to 2,360 s each on 4 vCPUs (AMD EPYC).", "r²SCAN relaxation of the glass in our DFT code, 6 runs (99 atoms): 101 to 805 s each on 16 vCPUs (AMD EPYC, Intel Xeon).", "levels of the glass in our DFT code, once with HSE06 and twice with dielectric-dependent PBE0, 6 runs (99 atoms): 215 to 1,195 s each on 16 vCPUs (AMD EPYC, Intel Xeon).", "melt and quench of the insulator on the channel with PET-MAD, 10 runs (214 atoms): 1,303 to 2,255 s each on 16 vCPUs (AMD EPYC).", "r²SCAN relaxation of the stack in our DFT code, 10 runs (214 atoms): 120 to 254 s each on 16 vCPUs (AMD EPYC, Intel Xeon)."]}